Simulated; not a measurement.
{"formula": "RbH", "space_group": "Fm-3m", "property": "point defect", "of": {"defect": "Dy on Rb's site"}, "method": {"name": "DD-RSH-CAM supercell at one k-point, with the atoms held where r²SCAN+rVV10 left them after a search in PBEsol, and corrected for its size, with the 4f electrons of Dy held in the core, as many as Dy³⁺ has", "program": "VASP 6.6.1, with our DFT code for the band gap and the permittivities, and pydefect 0.10.1 for the correction", "known_error": "This sort of defect wasn't checked systematically, but donors' levels deeper than 0.1 eV were 0.4 eV from measured ones on average, and anion vacancies' 0.2 eV; any level at which the 4f shell of Dy gains or loses an electron is missing, and so is any charge that needs one."}, "notes": ["Charges from +2 to 0 were calculated, in a supercell of 54 atoms whose images lie 12.6 Å apart. There, at one mean-value k-point, away from Γ, VASP relaxed ten defect structures with PBEsol, and then, with r²SCAN+rVV10, the best at each charge that the defect held. A relaxation stops, often at its first step in the second functional, once it is predicted to gain under 4 meV more in the first or 8 meV in the second, and that gain is counted. One that runs out of steps may have up to 50 meV left. The size correction (after Kumagai and Oba) uses a static permittivity of 7.2.", "The remaining notes are on the crystal's structure and ground state.", "The gap in r²SCAN+rVV10 is typically 20 to 30% too narrow, by our tests."], "caution": "Some of these results are doubtful; see the notes after them.", "values": {"stable_charges": null, "transition_levels": null}, "structure": {"cell": {"a": 5.948}, "sites": [["Rb", "4a", 0, 0, 0], ["H", "4b", 0.5, 0.5, 0.5]], "relaxed_in": "r²SCAN+rVV10", "starting_structure": "a measured one, of the deuterated compound, from the Crystallography Open Database"}, "ground_state": {"method": "r²SCAN+rVV10", "program": "our DFT code", "energy_above_hull_meV_per_atom": 0, "magnetic_order": "none"}, "notes_on_the_results": {"notes": ["VASP then ran DD-RSH-CAM on three of the defect's structures and on the perfect cell, with the atoms held. Those are the states that were stable in r²SCAN or might become so, and the hybrid hasn't tested any other charge. The valence-band top is the perfect cell's highest level, moved by r²SCAN's step from its k-point to the true top, and the gap of 5.7 eV is DD-RSH-CAM's by our DFT code. DD-RSH-CAM's share of exact exchange falls from 100% at short range to 38% at long range, which is the inverse of the crystal's electronic permittivity, and is half way between at 0.4 Å.", "Its levels in DD-RSH-CAM aren't settled, since at a charge of 0 a carrier has a wide orbital, which in so small a cell gains up to 0.6 eV too much by exchange with itself.", "Counting from the valence-band top, the study from r²SCAN+rVV10's energies, in HSE06's gap of 3.9 eV, has (+2/+1) at 2.67 eV; (+1/0) at 3.60 eV. That puts (+2/+1) 1.23 eV and (+1/0) 0.30 eV below HSE06's conduction-band bottom.", "These further numbers aren't settled. By DD-RSH-CAM's own states, at +2, +1 and 0, (+2/+1) lies 1.80 eV below the conduction-band bottom, and (+1/0) lies 0.83 eV below the conduction-band bottom. The energy of so spread an electron depends on the cell. At its one k-point, the perfect crystal's lowest empty level lies 0.23 eV above the conduction-band bottom, and the electron gains up to 0.59 eV by exchange with itself.", "The remaining notes are on the crystal's structure and ground state.", "Learned potentials relaxed some other structures of this formula and put them higher, and DFT didn't calculate them, so one may still be lower."]}, "run_times": {"this_property": ["Our DFT code, r²SCAN DFPT permittivity and Born charges with their ground state (2 atoms, 6×6×6 k-mesh, further k-points of its own for the field's response): 5 s on 4 vCPUs (AMD EPYC).", "Our DFT code, RPA@r²SCAN dielectric matrix at one q-point with its ground state (2 atoms, 2×2×2 k-mesh, 472 empty bands, 150 eV screening cutoff): 3 s on 4 vCPUs (AMD EPYC).", "Our DFT code, DD-RSH-CAM single point (2 atoms, 5×5×5 k-mesh): 4 s on 16 vCPUs (AMD EPYC).", "Our DFT code, DD-RSH-CAM's screened stand-in single point with band energies (2 atoms, 5×5×5 k-mesh, bands at 1 k-point): 6 s on 16 vCPUs (AMD EPYC).", "Our DFT code, r²SCAN single point, 2 runs (2 atoms): 3 s (6×6×6 k-mesh) and 4 s (9×9×9 k-mesh) on 4 vCPUs (AMD EPYC).", "Our DFT code, r²SCAN single point with band energies, 2 runs (2 atoms, 6×6×6 k-mesh): 4 s (bands at 47 k-points) and 4 s (bands at 3 k-points) on 4 vCPUs.", "Our DFT code, HSE06 single point with band energies (2 atoms, 5×5×5 k-mesh, bands at 1 k-point): 5 s on 16 vCPUs (AMD EPYC).", "Our DFT code, r²SCAN single point with band energies (2 atoms, 7×7×7 k-mesh, bands at 4 k-points): 4 s on 4 vCPUs (AMD EPYC).", "Our DFT code, r²SCAN DFPT Γ-point phonons, permittivity and Born charges with their ground state (2 atoms, 6×6×6 k-mesh, further k-points of its own for the field's response): 8 s on 4 vCPUs (AMD EPYC).", "pydefect, finite-size charge corrections, 9 runs: 2 s each on 4 vCPUs, summing to 18 s.", "Its runs, timed or not, include those on the perfect crystal, and the semilocal search for the defect's structures."]}}